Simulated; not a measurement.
{"formula": "Er4Ni13C4", "space_group": "Cmmm", "property": "optical response and colour of a metal", "method": {"name": "r²SCAN", "program": "our DFT code", "known_error": "In our tests on 21 metals, its reflectance near 633 nm missed the measured one by 4 percentage points in the median, but by 19 to 28 in copper, TiN and AuAl₂, and in an earlier test by 38 in VN."}, "notes": ["The spectrum is that of independent particles, without local fields or spin–orbit coupling. The free electrons' damping isn't calculated, but taken as 0.1 eV. The transitions between bands are smeared by 0.1 eV, and their lifetimes, which would smooth peaks and dips, are left out.", "A reflectance is a flat surface's at normal incidence, and the colour is that of its mirror reflection in daylight. They and ε are means over polarisations. The film is free-standing and has that mean ε, and the sunlight is AM1.5G. The sphere is far smaller than the wavelength, and a value for a range is a mean over photon energy.", "The 4f electrons of Er are held in the core, so every transition from or to them is missing.", "The lowest plasmon is taken as the first energy at which ε₁ rises through zero with an ε₂ under 2, or under 5 if that zero is sharp. The strongest peak of energy loss can lie far higher. Over 8 eV ε₁ often grazes zero, so the plasmon can be many eV wide, and another zero could have counted. Its energy hasn't been tested against measurement.", "The remaining notes are on the crystal's structure and ground state.", "Er is calculated as trivalent, with its 4f electrons held in the core, so their moment and levels are left out. Its PAW file is pslibrary's, regenerated with an added f projector that was set by agreement with VASP."], "structure": {"cell": {"a": 11.588, "b": 11.842, "c": 3.81}, "sites": [["Er", "4g", 0.1523, 0, 0], ["Er", "4i", 0, 0.3128, 0], ["Ni", "2c", 0.5, 0, 0.5], ["Ni", "4e", 0.25, 0.25, 0], ["Ni", "4g", 0.3769, 0, 0], ["Ni", "8q", 0.1073, 0.1774, 0.5], ["Ni", "8q", 0.1825, 0.392, 0.5], ["C", "4f", 0.25, 0.25, 0.5], ["C", "4j", 0, 0.0573, 0.5]], "relaxed_in": "r²SCAN", "starting_structure": "a calculated one from the Materials Project"}, "values": {"unscreened_plasma_energy_of_free_electrons_eV": 2.15, "least_unscreened_plasma_energy_over_polarisations_eV": 1.9, "polarisation_of_plasmon_and_onset": "along b", "lowest_plasmon_eV": 11.84, "interband_onset_eV": null, "reflectance_percent": {"450 nm": 49, "550 nm": 52, "633 nm": 54, "650 nm": 54}, "permittivity_at_633_nm": {"ε1": -0.86, "ε2": 20}, "interband_ε2": {"0.5 eV": 73, "0.75 eV": 49, "1 eV": 34, "1.25 eV": 27, "1.5 eV": 23, "2 eV": 19, "3 eV": 12, "5 eV": 7.2}, "plasmonic_quality_−ε1/ε2_at_633_nm": 0.04, "colour_CIELAB": {"L*": 77, "a*": 1, "b*": 4, "C*": 4}, "sunlight_absorbed_by_an_opaque_piece_percent": 44, "daylight_through_a_10_nm_film_percent": 27, "width_of_hyperbolic_range_eV": 0.0, "absorption_of_a_small_sphere_in_water_um2_per_um3": {"400 to 700 nm": 18, "700 to 1350 nm": 5.7}, "mean_interband_ε2_from_800_to_2500_nm": 38}, "ground_state": {"method": "r²SCAN", "program": "our DFT code", "energy_above_hull_meV_per_atom": 0, "magnetic_order_without_4f_moments": "none"}, "notes_on_the_results": {"notes": ["The free electrons' plasma energy is 2.15 eV (2.1 along a, 2.4 along b and 1.9 along c). The plasmon is given for light polarised along b, where the crystal conducts best. That polarisation's ε₁ first rises through zero at 0.99 eV, but with an ε₂ of 29 that is too damped to count as a plasmon. The lowest zero that is sharp, or has little loss, is the plasmon at 11.84 eV.", "For light polarised along b, the ε₂ of the transitions between bands is already over 1 at 0.3 eV, the lowest energy that is looked at, so no onset is given. A clear window, in which it stays under 1 just above the plasmon, is looked for only where the plasmon lies under 5 eV.", "At 633 nm, by axis, ε is −0.50 + 18i along a, −2.6 + 22i along b and 0.55 + 19i along c. Depending on the polarisation, it reflects 53% along a, 57% along b and 52% along c, a contrast of 5 points.", "The absorption of a small sphere of it in water has no strong, clear peak between 0.5 and 5 eV, but rises to 55 μm² per μm³ by 5 eV. The sphere's plasmon needs ε₁ near −3.5 and a small ε₂.", "From 5.46 eV to 6.68 eV, ε₁ is negative for one polarisation and positive for another, and that is the widest of several such stretches. But to count as hyperbolic it has to be larger in size than ε₂ in both, and no such range is 0.05 eV wide. Within that stretch it comes nearest at 6.04 eV, where ε is 0.52 + 6.4i along a, 0.76 + 6.8i along b and −0.56 + 5.4i along c."]}, "run_times": {"this_property": ["Our DFT code, r²SCAN single point with independent-particle optics (21 atoms, 224 k-points, 112-point k-mesh for the optics, 316 bands, k·p interpolation between the k-points): 1.7 min on 16 vCPUs (AMD EPYC)."]}}